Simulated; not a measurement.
{"formula": "ZrOS", "space_group": "P2_13", "property": "point defect", "of": {"defect": "Al on Zr's site"}, "method": {"name": "HSE06 supercell at one k-point, with the atoms held where r²SCAN left them after a search in PBEsol, and corrected for its size", "program": "VASP 6.6.1, with our DFT code for the band gap and the permittivities, and pydefect 0.10.1 for the correction", "known_error": "Only two deep acceptors' levels were checked, which were 0.06 and 0.13 eV deeper than measured; it binds localised holes less deeply than our study in r²SCAN, by up to 2 eV in the widest gaps."}, "notes": ["Charges from +1 to −1 were calculated, in a supercell of 48 atoms whose images lie 9.9 Å apart. There, at one mean-value k-point, away from Γ, VASP relaxed nine defect structures with PBEsol, and then, with r²SCAN, the best at each charge that the defect held. A relaxation stops, often at its first step in the second functional, once it is predicted to gain under 4 meV more in the first or 8 meV in the second, and that gain is counted. One that runs out of steps may have up to 50 meV left. The size correction (after Kumagai and Oba) uses a static permittivity of 16.9.", "Only the nearest neighbours are listed, so longer bonds may be left out.", "The remaining notes are on the crystal's structure and ground state.", "The gap in r²SCAN is typically 20 to 30% too narrow, by our tests."], "caution": "Some of these results are doubtful; see the notes after them.", "structure": {"cell": {"a": 5.723}, "sites": [["Zr", "4a", 0.3213, 0.3213, 0.3213], ["O", "4a", 0.905, 0.905, 0.905], ["S", "4a", 0.5821, 0.5821, 0.5821]], "relaxed_in": "r²SCAN", "starting_structure": "a measured one from the Crystallography Open Database"}, "values": {"host_band_gap_eV": 3.54, "stable_charges": [0, -1], "further_charges_may_be_stable": true, "transition_levels": [{"charges": "0/-1", "above_valence_band_eV": 0.55, "below_conduction_band_eV": 2.99}]}, "ground_state": {"method": "r²SCAN", "program": "our DFT code", "energy_above_hull_meV_per_atom": 0, "magnetic_order": "none"}, "notes_on_the_results": {"notes": ["VASP then ran HSE06 on three of the defect's structures and on the perfect cell, with the atoms held. Those are the states that were stable in r²SCAN or might become so, and the hybrid hasn't tested any other charge. The valence-band top is the perfect cell's highest level, moved by r²SCAN's step from its k-point to the true top, and the gap of 3.5 eV is HSE06's by our DFT code.", "As the Fermi level rises through the gap, the defect's charge goes from 0 to −1. (0/−1) lies 0.55 eV above the valence-band top and 2.99 eV below the conduction-band bottom. No positive state was found to be stable in the gap (but no starting structure put a second hole into the first one's distortion).", "Counting from the valence-band top, the study from r²SCAN's energies, in the same gap, has (0/−1) at 0.74 eV. That study's energy at a charge of 0 isn't plain r²SCAN's, whose self-interaction tends to spread a carrier. The trapped hole's energy is taken from its orbital, as calculated in the same structure without that carrier.", "At a charge of −1, it has 3 O at 1.86 Å and 1 S at 2.36 Å, where Zr had 3 O at 2.09 Å and 4 S at 2.59 to 2.74 Å (of which 3 S are now 3.05 Å away), and lies 0.4 Å off the site. At a charge of 0, with one unpaired electron and 64% of the atoms' spin on one S, it has 3 O at 1.92 Å and 3 S at 2.57 Å, where Zr had 3 O at 2.09 Å and 4 S at 2.59 to 2.74 Å (of which 1 S is now 3.02 Å away).", "With self-interaction taken out, the study in r²SCAN traps a hole 0.74 eV from the valence-band top, at a charge of 0. Methods can differ by half an eV or more on such a carrier, even on one structure.", "HSE06 often makes so wide a gap too narrow, by a few tenths of an eV or, in the widest, by over 2 eV, so levels may lie further from one edge or both than is given, and one just inside the true gap may be missed.", "The remaining notes are on the crystal's structure and ground state.", "An estimate puts this formula's other structure higher. It rests on a stored DFT result in our DFT code's r²SCAN+rVV10, shifted by a fit to the scale of our DFT code's r²SCAN. Only the shift depends on a structure that a learned potential relaxed."]}, "run_times": {"this_property": ["Our DFT code, r²SCAN single point (12 atoms, 54 k-points): 7 s on 4 vCPUs (AMD EPYC).", "Our DFT code, HSE06 single point with band energies (12 atoms, 54 k-points, bands at 3 k-points): 35 s on 16 vCPUs (AMD EPYC).", "Our DFT code, r²SCAN single point with band energies (12 atoms, 5×5×5 k-mesh, bands at 4 k-points): 8 s on 4 vCPUs (AMD EPYC).", "Our DFT code, r²SCAN DFPT Γ-point phonons, permittivity and Born charges with their ground state (12 atoms, 54 k-points, further k-points of its own for the field's response): 15 s on 16 vCPUs (AMD EPYC).", "pydefect, finite-size charge corrections, 14 runs: 2 to 3 s each on 4 vCPUs (Intel Xeon), summing to 32 s.", "Its runs, timed or not, include those on the perfect crystal, and the semilocal search for the defect's structures."]}}